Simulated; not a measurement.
{"formula": "Hf2CrIr", "space_group": "Fm-3m", "property": "magnetic ground state among collinear orders", "method": {"name": "r²SCAN", "program": "dft", "known_error": "On metals of V to Ni other than oxides and halides in our tests, it told rightly whether a magnet has a net moment or is an antiferromagnet in 82 of 96, made strong magnets' net moments 14% too large on average, and gave moments to 13 of 22 that have no magnetic order. Its competing phases and elements may have used any of our builds. Put on one zero, their energies agreed within 0.13 meV per atom in nine of ten, but about one magnetic run in fifty ended in another state."}, "notes": ["The moments are spins alone, and a site's is that within a sphere whose radius is about 0.4 of its atom's shortest bond.", "The values with spin–orbit coupling rest on a further run, with no atom moved and the spins started along c. All the others leave it out.", "Moments that are too large can reverse the polarisation's sign, as they do in iron.", "r²SCAN puts the magnetic metals Cr, Fe and Co too low in energy beside many of their compounds, so one that has been made can seem unstable, most of all where that element is among its competing phases.", "In our tests r²SCAN made most magnetic metals' net moments too large, a few by over half. A weak moment can be several times too large, and even a large one may not be real."], "caution": "Some of these results are doubtful; see the notes after them.", "values": {"magnetic_order": "ferromagnetic", "kind_of_order_is_decided_in_this_method": true, "net_moment_μB_per_formula_unit": 0.89, "magnetisation_T": 0.15, "site_moments_μB": {"Hf": -0.16, "Cr": 1.35}, "spin_polarisation_at_fermi_level_percent": -84, "with_spin_orbit": {"sizes_of_spin_moments_μB": {"Hf": 0.16, "Cr": 1.35}, "net_spin_moment_μB_per_formula_unit": 0.9}, "without_it_on_the_same_k_points": {"sizes_of_spin_moments_μB": {"Hf": 0.16, "Cr": 1.35}, "net_spin_moment_μB_per_formula_unit": 0.9}, "list_of_orders": [{"order": "parallel spins", "energy_meV_per_magnetic_atom": 0}, {"order": "spins opposed in 1/4 of the Cr–Cr pairs at 4.57 Å and half at 6.46 Å", "energy_meV_per_magnetic_atom": 46}, {"order": "spins opposed in half of the Cr–Cr pairs at 4.57 Å and all at 6.46 Å (1.1 μB on Cr)", "energy_meV_per_magnetic_atom": 49}, {"order": "spins opposed in 2/3 of the Cr–Cr pairs at 4.57 Å and none at 6.46 Å", "energy_meV_per_magnetic_atom": 52}]}, "structure": {"cell": {"a": 6.461}, "sites": [["Hf", "8c", 0.25, 0.25, 0.25], ["Cr", "4a", 0, 0, 0], ["Ir", "4b", 0.5, 0.5, 0.5]], "relaxed_in": "r²SCAN", "starting_structure": "a calculated one from the Alexandria database"}, "ground_state": {"method": "r²SCAN", "program": "dft", "energy_above_hull_meV_per_atom": 132}, "notes_on_the_results": {"notes": ["By their coarse meshes of k-points, the list's energies can be several meV off.", "The polarisation is averaged over about 0.1 eV, and is negative since it favours the minority spin.", "This is the lowest state found from nine collinear starts. The list's distances and energies, per Cr, are from rougher runs with fewer k-points, on the structure relaxed from parallel spins. With the two compared states relaxed and with the full k-points, the best other state (spins opposed in half of the pairs at 4.57 Å and all at 6.46 Å) lies 45 meV per Cr higher. The list leaves out further states, from +70 up."]}}